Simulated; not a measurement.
{"formula": "Pb3SnTe4", "space_group": "P4/mmm", "property": "core-level shift in X-ray photoemission", "of": {"line": "Pb 4f", "reference": "lead, in space group 225"}, "method": {"name": "r²SCAN without spin–orbit coupling, with a core electron taken out of one atom in a supercell of 64 atoms, and the valence electrons relaxed (ΔSCF). Our own script subtracts the reference crystal's result", "program": "VASP 6.6.1, with our DFT code and pydefect 0.10.1 for a charged supercell's images", "known_error": "In our tests on 31 lines of mostly covalent crystals with a gap and no oxygen or halogen, it missed the measured shifts by 0.3 eV on average, usually too high, and by about 0.9 in diamond, AlN and ZnS, while in ionic oxides most shifts were about 1 eV too high."}, "notes": ["The hole leaves the supercell charged. The screening part includes a correction of +0.06 eV for its periodic images, with the electrons' permittivity of 27.9 to 28.4 that our DFT code gives in r²SCAN.", "Counted from the valence band's top, as the known error's measurements of such crystals are too, a shift tells as much of that top as of the atom's charge. Counted from the Fermi level, as most spectra are, the line would lie higher by up to that top's real distance from the conduction band. The top is r²SCAN's, whose error differs between kinds of state, so a small shift between two crystals with unlike tops may be the functional's.", "If the valence band's top is mainly of the p states of Te, spin–orbit coupling would raise it, and the shift with it, by tenths of an eV.", "The sites of Pb are numbered as the structure lists them, and a value without a site is the mean over its atoms.", "A positive shift is a higher binding energy than the reference's. The initial-state part is from the level's depth in the ground state, and the screening part is positive where the hole is screened less well than in the reference. Satellites, vibrations and surfaces are left out.", "The level's depth is from the crystal's own cell, and the screening part from two runs of the supercell with the same settings, with the hole and without. There the hole's atom is a species of its own, and the others may have softer PAW files.", "The reference was calculated at its measured structure.", "The remaining notes are on the crystal's structure and ground state.", "Without spin–orbit coupling, the gap in r²SCAN+rVV10 of a compound of Pb, Bi or Po can be far wider than the real one, as it is in PbTe and Bi₂Te₃.", "With spin–orbit coupling a gap in r²SCAN+rVV10 is usually too narrow, so it needn't be nearer the real one than the gap without."], "values": {"binding_energy_from_the_valence_band_top_eV": 137.5, "binding_energy_shift_eV": 0.6, "initial_state_part_eV": 0.11, "screening_part_eV": 0.5, "binding_energy_from_the_valence_band_top_by_site_eV": {"Pb1": 137.52, "Pb2": 137.5}, "binding_energy_shift_by_site_eV": {"Pb1": 0.62, "Pb2": 0.59}, "initial_state_part_by_site_eV": {"Pb1": 0.13, "Pb2": 0.1}, "screening_part_by_site_eV": {"Pb1": 0.49, "Pb2": 0.5}, "counted_from": "the valence band's top", "reference_counted_from": "the Fermi level"}, "structure": {"cell": {"a": 4.563, "c": 12.904}, "sites": [["Pb", "1a", 0, 0, 0], ["Pb", "2h", 0.5, 0.5, 0.2508], ["Sn", "1b", 0, 0, 0.5], ["Te", "1c", 0.5, 0.5, 0], ["Te", "1d", 0.5, 0.5, 0.5], ["Te", "2g", 0, 0, 0.2534]], "relaxed_in": "r²SCAN+rVV10", "starting_structure": "a calculated one from the Materials Project"}, "ground_state": {"method": "r²SCAN+rVV10", "program": "our DFT code", "energy_above_hull_meV_per_atom": 5, "magnetic_order": "none"}, "run_times": {"this_property": ["Our DFT code, r²SCAN DFPT permittivity and Born charges with their ground state (8 atoms, 128 k-points, 1,024-point k-mesh for the density and further k-points of its own for the field's response): 58 s on 16 vCPUs (AMD EPYC).", "pydefect, image-charge correction: 2 s on 4 vCPUs (AMD EPYC).", "Its runs, timed or not, include those on its reference."]}}